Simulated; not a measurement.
{"formula": "CsCo2S2", "space_group": "I4/mmm", "property": "electric field gradients and quadrupole couplings", "method": {"name": "r²SCAN", "program": "dft", "known_error": "In our tests on 74 crystals, none a known magnet or with a U, 83 quadrupole couplings lay typically 10% from the measured ones, but small ones can be far off, and in four salts with nearly degenerate d orbitals Fe's Mössbauer splittings were mostly 1.6 to 3 times too large."}, "notes": ["The gradients are for atoms at rest. Vzz is the tensor's principal value of largest size. A coupling is the size of eQVzz/h, for the isotope's tabulated quadrupole moment Q (Stone, IAEA, INDC(NDS)-0833, 2021).", "The gradients are those of the magnetic state, whose order, uneven filling of the orbitals or slight distortion can give a site a gradient or an asymmetry that the structure's symmetry forbids. Where it makes a site's atoms differ, the largest is given. An NQR line leaves out the hyperfine field of that order, which would split it.", "The remaining notes are on the crystal's structure and ground state.", "r²SCAN can give a metal moments that are too large, or that the real one lacks, and can choose the wrong order.", "r²SCAN puts the magnetic metals Cr, Fe and Co too low in energy beside many of their compounds, so this crystal's energy above the hull may be too high."], "caution": "Some of these results are doubtful; see the notes after them.", "structure": {"cell": {"a": 3.752, "c": 14.771}, "sites": [["Cs", "2a", 0, 0, 0], ["Co", "4d", 0, 0.5, 0.25], ["S", "4e", 0, 0, 0.3442]], "relaxed_in": "r²SCAN", "starting_structure": "a calculated one from the Materials Project"}, "values": {"sites": {"Cs": {"Vzz_1e21_V_per_m2": -10.2, "asymmetry": 0.0, "isotope": "133Cs", "quadrupole_coupling_size_MHz": 0.842, "highest_NQR_line_MHz": 0.18}, "Co": {"Vzz_1e21_V_per_m2": 0.9, "asymmetry": 0.0, "Vzz_axis": "along c", "isotope": "59Co", "quadrupole_coupling_size_MHz": 9.13, "highest_NQR_line_MHz": 1.96}, "S": {"Vzz_1e21_V_per_m2": -1.59, "asymmetry": 0.0, "isotope": "33S", "quadrupole_coupling_size_MHz": 2.68, "highest_NQR_line_MHz": 1.34}}}, "ground_state": {"method": "r²SCAN", "program": "dft", "energy_above_hull_meV_per_atom": 46, "magnetic_order": "antiferromagnetic", "kind_of_order_is_decided_in_this_method": false}, "notes_on_the_results": {"notes": ["By Löwdin's projections, Co's d orbitals hold 7.68 electrons, and dxy + dx²−y² − (dxz + dyz)/2 − dz² is +0.03, with z along the axis of Vzz. These counts move charge from anions to cations, so they compare only between sites with like neighbours, and to about 0.03 electron. A positive imbalance makes Vzz more positive, but uneven p orbitals, which aren't counted, often outweigh it.", "At Cs and S, a coarser mesh of k-points may change the gradient by up to a quarter, or by 0.04 × 10²¹ V/m² where it is small.", "The remaining notes are on the crystal's structure and ground state.", "The magnetic order is undecided, since the lowest states are too close to rank with confidence.", "The Co ions lie on a symmetry axis and, by a rough count from the net moment, may have their d level partly filled, and no run started from a Jahn–Teller distortion that alternates from ion to ion. So r²SCAN could have missed a gap that needs such a distortion, or an order of the orbitals or charges."]}, "run_times": {"this_property": ["r²SCAN single point with electric field gradients, 2 runs (10 atoms, spin-polarised): 21 s (864 k-points) and 44 s (1,936 k-points) on 16 vCPUs (AMD EPYC).", "r²SCAN single point (10 atoms, 484 k-points, spin-polarised): 16 s on 16 vCPUs (AMD EPYC).", "Together these used 22 vCPU-minutes."]}}